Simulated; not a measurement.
{"formula": "Sc4MgCu5", "space_group": "P4/mmm", "property": "orbital make-up of the electronic states", "method": {"name": "r²SCAN, with Löwdin's projections of the states", "program": "our DFT code", "known_error": "In our tests on 61 crystals, our DFT code and VASP agreed within 0.05 eV on a centre and 1 point on a share nine times in ten, but another choice of orbitals often changes a share by 10 to 60% of itself, and typically moves a centre by 0.1 eV, or by 0.3 for an early metal's d and 0.7 for a metal's p."}, "notes": ["Our DFT code projects the states on free atoms' orbitals, made orthogonal by Löwdin's method, and our own script averages over energy, so counts and shares are approximate.", "A shell's centre is the mean energy of the middle 80% of its filled states, over all its element's atoms, and its marks are the means around their 10% and 90% points. Its count includes its share of the bonds, so a formally empty shell has one too.", "Energies are from the Fermi level, and states are counted down to −12 eV, or −17 for Sc 3d. A shell may have gaps between its marks, so its centre is a mean and needn't be a level. Weight in a distant band can pull a mark far out, and the centre too.", "Densities of states are of both spins, and are converged to about 5%, except beside narrow peaks and in dips. Those at the Fermi level are averaged over about 0.1 eV, so beside a steep edge they take in its tail.", "The rest of the states lies in shells that aren't named, such as most elements' outer s, or in no orbital, as between the atoms. Most metals' empty p shells aren't projected on, so their neighbours' counts and shares take in part of that weight.", "The d shell of Sc is wide enough to take in part of the neighbours' states, so its weight in the filled states and at the Fermi level can be too high."], "structure": {"cell": {"a": 3.22, "c": 16.078}, "sites": [["Sc", "2g", 0, 0, 0.1969], ["Sc", "2g", 0, 0, 0.3988], ["Mg", "1a", 0, 0, 0], ["Cu", "1d", 0.5, 0.5, 0.5], ["Cu", "2h", 0.5, 0.5, 0.0985], ["Cu", "2h", 0.5, 0.5, 0.297]], "relaxed_in": "r²SCAN", "starting_structure": "a calculated one from the Alexandria database"}, "values": {"filled_shells": {"Sc 3d": {"electrons_per_atom": 2.0, "centre_eV": -1.93, "lower_mark_eV": -4.1, "upper_mark_eV": -0.2}, "Cu 3d": {"electrons_per_atom": 9.7, "centre_eV": -3.33, "lower_mark_eV": -3.8, "upper_mark_eV": -2.7}}, "states_at_the_fermi_level_per_eV_per_atom": 0.62, "mean_states_per_eV_per_atom_in_ranges_from_the_fermi_level": {"−1.5 to 0 eV": 0.53, "−0.3 to 0 eV": 0.6, "0 to 0.3 eV": 0.61, "0 to 1.5 eV": 0.73}, "shares_at_the_fermi_level_percent": {"Sc 3d": 55, "Cu 3d": 8, "the rest": 37}, "states_at_the_fermi_level_per_eV_per_atom_of_its_element": {"Sc 3d": 0.85, "Cu 3d": 0.1}}, "ground_state": {"method": "r²SCAN", "program": "our DFT code", "energy_above_hull_meV_per_atom": 20, "magnetic_order": "none"}, "notes_on_the_results": {"notes": ["Within 1.5 eV of the Fermi level the density of states, per eV and atom and averaged over about 0.1 eV, is highest (1.33) at +0.70 eV. It stays above half of that from +0.38 to +0.93 eV. Within 1.5 eV of the Fermi level it is lowest (0.33) at the lower end of that range."]}, "run_times": {"this_property": ["Our DFT code, r²SCAN single point with density of states (10 atoms, 363 k-points, 1,600-point k-mesh for the density of states): 19 s on 16 vCPUs (AMD EPYC)."]}}